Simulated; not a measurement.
{"formula": "Sr2AgSi", "space_group": "R3m", "property": "Bader charges", "method": {"name": "r²SCAN+rVV10, with Bader's analysis of the density", "program": "our DFT code", "known_error": "In our tests on over 100 crystals, our DFT code's and VASP's mean charges of an element differed by 0.01 e in the median, and by about 0.3 e at most, in perchlorates, where our DFT code's match a calculation with all the electrons."}, "notes": ["Sites are numbered by element in the order of the structure's list, and are given only where an element's atoms differ by 0.05 e or more.", "A Bader charge is not an oxidation state: in a salt it's usually smaller, and in an alloy it also counts how the atoms share the space.", "Our own script averages the atoms' charges, and gives any maximum of the density on a bond between two like atoms of a non-metal or metalloid to those atoms.", "Electrons between the atoms, as in an electride, count as an atom's unless the density has a maximum there."], "caution": "The crystal's structure or ground state is in some doubt; see the notes after the results.", "values": {"mean_charges_e": {"Sr": 0.99, "Ag": -0.84, "Si": -1.15}, "charges_of_unlike_sites_e": {"Sr1": 1.09, "Sr2": 0.89}, "mean_basin_volumes_Å3": {"Sr": 37.0, "Ag": 28.8, "Si": 34.6}}, "structure": {"cell": {"a": 4.473, "c": 23.773}, "sites": [["Sr", "3a", 0, 0, 0], ["Sr", "3a", 0, 0, 0.1693], ["Ag", "3a", 0, 0, 0.4177], ["Si", "3a", 0, 0, 0.7522]], "relaxed_in": "r²SCAN+rVV10", "starting_structure": "a calculated one from the Alexandria database"}, "ground_state": {"method": "r²SCAN+rVV10", "program": "our DFT code", "energy_above_hull_meV_per_atom": 92, "magnetic_order": "ferromagnetic", "kind_of_order_is_decided_in_this_method": false}, "notes_on_the_results": {"notes": ["The remaining notes are on the crystal's structure and ground state.", "The magnetic order is undecided, since no order with opposed spins was tried. DFT often gives a metal weak moments that the real one lacks, so this one's may not be real."]}, "run_times": {"this_property": ["Our DFT code, r²SCAN+rVV10 single point with Bader charges (4 atoms, 1,728 k-points, spin-polarised): 79 s on 16 vCPUs (Intel Xeon)."]}}